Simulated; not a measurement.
{"formula": "La3Si3Cl2", "space_group": "C2/m", "property": "plasma frequency and Fermi velocity", "method": {"name": "r²SCAN+rVV10", "program": "The DFT code and BoltzTraP2 26.3.1", "known_error": "In our tests on 28 metals, its plasma frequencies missed the measured ones by 13% in the median and were mostly too high, most of all in the magnets Fe and FeSn, at 1.7 and 2.6 times the measured."}, "notes": ["BoltzTraP2 interpolated the bands from 3325 irreducible k-points. The sums over the Fermi surface are at 300 K, without spin–orbit coupling. The plasma frequency is Drude's, unscreened. All electrons are taken to have one mean free path λ, which isn't calculated. Correlations that make electrons heavier are left out."], "structure": {"cell": {"a": 18.078, "b": 4.248, "c": 10.621, "beta": 97.96}, "sites": [["La", "4i", 0.0359, 0, 0.3305], ["La", "4i", 0.1167, 0, 0.9908], ["La", "4i", 0.1806, 0, 0.6483], ["Si", "4i", 0.4116, 0, 0.2229], ["Si", "4i", 0.4356, 0, 0.4491], ["Si", "4i", 0.4814, 0, 0.8886], ["Cl", "4i", 0.2032, 0, 0.3724], ["Cl", "4i", 0.2735, 0, 0.892]], "relaxed_in": "r²SCAN+rVV10", "starting_structure": "a calculated one from the Materials Project"}, "values": {"plasma_frequency_eV": 1.85, "rms_fermi_velocity_1e5_m_per_s": 3.34, "resistivity_times_mean_free_path_1e-16_ohm_m2": 51.1, "lowest_plasma_frequency_eV": 0.62, "highest_plasma_frequency_eV": 2.84, "resistivity_times_mean_free_path_along_best_axis_1e-16_ohm_m2": 22.8, "resistivity_times_mean_free_path_along_worst_axis_1e-16_ohm_m2": 332}, "ground_state": {"method": "r²SCAN+rVV10", "program": "dft", "energy_above_hull_meV_per_atom": 0, "magnetic_order": "none"}, "notes_on_the_results": {"notes": ["The plasma frequency is 2.84 eV along b, 1.33 along c and 0.62 normal to the bc plane, with a root mean square of 1.85. On their own k-mesh, these sums have 0.29 states per eV and atom at the Fermi level.", "The resistivity times λ is 22.8 × 10⁻¹⁶ Ω m² along b, 84.8 along c and 332 normal to the bc plane, with a harmonic mean of 51.1."]}, "run_times": {"this_property": ["r²SCAN+rVV10 single point with band energies, 10 runs (16 atoms, 120 k-points): from 16 s (bands at 64 k-points) to 2.3 min (bands at 1,662 k-points) on 16 vCPUs (AMD EPYC), summing to 9.1 min.", "BoltzTraP2, band interpolation and Boltzmann transport, 4 runs (16 atoms): from 2 s (5 bands, 64 irreducible k-points) to 5 s (6 bands, 1,130 irreducible k-points) on 4 vCPUs (AMD EPYC), summing to 11 s.", "BoltzTraP2, band interpolation and Boltzmann transport (16 atoms, 6 bands, 3,325 irreducible k-points): 23 s on 32 vCPUs (AMD EPYC).", "Together these used 2.6 vCPU-hours."]}}